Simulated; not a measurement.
{"formula": "CdZn3Se4", "space_group": "Amm2", "property": "point defect", "of": {"defect": "interstitial Zn"}, "method": {"name": "HSE06 supercell at one k-point, with the atoms held where r²SCAN+rVV10 left them after a search in PBEsol, and corrected for its size", "program": "VASP 6.6.1, with our DFT code for the band gap and the permittivities, and pydefect 0.10.1 for the correction"}, "notes": ["Charges from +2 to 0 were calculated, in a supercell of 48 atoms whose images lie 10.8 Å apart. There, at one mean-value k-point, away from Γ, VASP relaxed eight defect structures with PBEsol, and then, with r²SCAN+rVV10, the best at each charge that the defect held. A relaxation stops, often at its first step in the second functional, once it is predicted to gain under 4 meV more in the first or 8 meV in the second, and that gain is counted. One that runs out of steps may have up to 50 meV left. The size correction (after Kumagai and Oba) uses a static permittivity of 9.6 to 9.7 by axis.", "Only its likeliest places were calculated, so a lower one may have been missed. Only the nearest neighbours are listed, so longer bonds may be left out.", "A shallow level's depth isn't the hybrid's own, since the model takes its mass and permittivity from the study in r²SCAN.", "The remaining notes are on the crystal's structure and ground state.", "The gap in r²SCAN+rVV10 is typically 20 to 30% too narrow, by our tests."], "caution": "Some of these results are doubtful; see the notes after them.", "values": {"host_band_gap_eV": 2.03, "stable_charges": [2, 1, 0], "further_charges_may_be_stable": true, "transition_levels": [{"charges": "+2/+1", "above_valence_band_eV": 1.95, "below_conduction_band_eV": 0.08, "kind": "shallow donor"}, {"charges": "+1/0", "above_valence_band_eV": 2.01, "below_conduction_band_eV": 0.02, "kind": "shallow donor"}]}, "structure": {"cell": {"a": 4.057, "b": 8.147, "c": 11.548}, "sites": [["Cd", "2a", 0, 0, 0], ["Zn", "2a", 0, 0, 0.4969], ["Zn", "4e", 0.5, 0.2486, 0.2477], ["Se", "2b", 0.5, 0, 0.3722], ["Se", "2b", 0.5, 0, 0.8606], ["Se", "4d", 0, 0.2381, 0.6284]], "relaxed_in": "r²SCAN+rVV10", "starting_structure": "a calculated one from the Materials Project"}, "ground_state": {"method": "r²SCAN+rVV10", "program": "our DFT code", "energy_above_hull_meV_per_atom": 19, "magnetic_order": "none"}, "notes_on_the_results": {"notes": ["VASP then ran HSE06 on three of the defect's structures and on the perfect cell, with the atoms held. Those are the states that were stable in r²SCAN or might become so, and the hybrid hasn't tested any other charge. The valence-band top is the perfect cell's highest level, moved by r²SCAN's step from its k-point to the true top, and the gap of 2.0 eV is HSE06's by our DFT code.", "As the Fermi level rises through the gap, the defect's charge goes from +2 to +1, then 0. (+2/+1) is shallow: no deeper state of its electron was found, and a hydrogen-like model with a calculated band mass of 0.13 free-electron masses binds it by roughly 0.077 eV. (+1/0) is shallow: no deeper state of its electron was found, and a hydrogen-like model with a calculated band mass of 0.13 free-electron masses binds it by roughly 0.019 eV. No negative state was found to be stable in the gap.", "Counting from the valence-band top, the study from r²SCAN+rVV10's energies, in the same gap, has (+2/0) at 1.92 eV.", "At a charge of +2, it has 4 Se at 2.44 Å.", "No run was made at a negative charge, since the search stops where PBEsol shows no level of the defect's own for more electrons, so such a state isn't ruled out.", "The remaining notes are on the crystal's structure and ground state.", "Another structure of this formula, one from the Materials Project in space group P-43m, lies 6 meV per atom below the crystal."], "on_the_method": {"known_error": "This sort of defect wasn't checked systematically, but donors' levels deeper than 0.1 eV were 0.3 eV from measured ones on average, and anion vacancies' 0.5 eV."}}, "run_times": {"this_property": ["Our DFT code, r²SCAN single point, 2 runs (8 atoms): 9 s (54 k-points) and 20 s (224 k-points) on 4 vCPUs (AMD EPYC).", "Our DFT code, r²SCAN single point with band energies, 2 runs (8 atoms, 54 k-points): 8 s (bands at 4 k-points) and 14 s (bands at 76 k-points) on 4 vCPUs (AMD EPYC).", "Our DFT code, HSE06 single point (8 atoms, 54 k-points): 24 s on 16 vCPUs (AMD EPYC).", "Our DFT code, r²SCAN single point with band energies (8 atoms, 96 k-points, bands at 4 k-points): 11 s on 4 vCPUs (Intel Xeon).", "Our DFT code, r²SCAN DFPT Γ-point phonons, permittivity and Born charges with their ground state (8 atoms, 80 k-points, 539-point k-mesh for the density and further k-points of its own for the field's response): 2.6 min on 16 vCPUs (Intel Xeon).", "pydefect, finite-size charge corrections, 9 runs: 2 to 3 s each on 4 vCPUs (Intel Xeon), summing to 21 s.", "Its runs, timed or not, include those on the perfect crystal, and the semilocal search for the defect's structures."]}}